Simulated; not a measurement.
{"formula": "TiSbS3", "space_group": "Pnma", "property": "relaxed structure and formation energy", "method": {"name": "r²SCAN+rVV10", "program": "dft", "known_error": "On crystals of molecules or chains in our tests, it missed measured formation enthalpies by 0.07 eV per atom and volumes by 3% on average. Its competing phases and elements may have used any of our builds. Put on one zero, their energies agreed within 0.13 meV per atom in nine of ten, but about one magnetic run in fifty ended in another state."}, "notes": ["The values with spin–orbit coupling rest on a further run, with no atom moved and the spins started along c. All the others leave it out.", "The hull is built from a list of measured and predicted phases of these elements, in the same method. Most of those were relaxed by a learned potential and then loosely by DFT, which in a few left the potential's cell as it was.", "In our tests the cohesive energies of 22 transition metals missed by 0.4 eV per atom on average, and a compound carries its elements' errors in proportion.", "The states at the Fermi level are averaged over about 0.1 eV.", "A label such as S1 counts that element's sites, in the structure's order.", "Our list of phases has no other structure of this formula, so none was compared.", "Without a U, r²SCAN+rVV10 can turn an insulating sulfide or selenide with moments into a metal, as r²SCAN did GaV₄S₈ in our tests, though most such metals had no gap in HSE06 either.", "r²SCAN+rVV10 can give a metal moments that are too large, or that the real one lacks, and can choose the wrong order."], "caution": "Some of these results are doubtful; see the notes after them.", "values": {"formation_energy_eV_per_atom": -0.983, "energy_above_hull_meV_per_atom": 33, "cohesive_energy_eV_per_atom": 4.37, "band_gap_eV": 0.0, "states_at_fermi_level_per_eV_per_atom": 0.19, "unenhanced_sommerfeld_coefficient_mJ_per_K2_per_mol_of_atoms": 0.46, "density_g_per_cm3": 4.16, "volume_Å3_per_atom": 21.22, "magnetic_order": "ferromagnetic", "kind_of_order_is_decided_in_this_method": false, "net_moment_μB_per_formula_unit": 1.0, "formation_energy_with_spin_orbit_eV_per_atom": -0.978, "band_gap_with_spin_orbit_eV": 0.0, "states_at_fermi_level_with_spin_orbit_per_eV_per_atom": 0.2, "dimensions_of_bonding": 1, "is_polar": false, "nearest_neighbours_Å": {"Ti–S": 2.38, "Sb–S": 2.51}, "neighbours": {"Ti": "6 S at 2.38 to 2.57 Å and 2 Ti at 3.17 Å [TiS₆ octahedron, angles 84 to 98°]", "Sb": "6 S (3 at 2.51 to 2.53 and 3 at 3.09 to 3.19 Å) [SbS₃ trigonal pyramid; 2 more S at 3.80 Å]", "S1": "3 Ti (1 at 2.38 and 2 at 2.43 Å) and 1 Sb at 3.09 Å", "S2": "3 Sb (1 at 2.53 and 2 at 3.19 Å) and 2 Ti at 2.56 Å", "S3": "2 Sb at 2.51 Å and 1 Ti at 2.57 Å"}, "shortest_distances_of_other_pairs_Å": {"Sb–Sb": 3.62, "Ti–Sb": 3.76}, "lowest_mixture_of_other_formulas": [{"formula": "TiS2", "space_group": "P-3m1", "share_of_atoms": 0.6, "formation_energy_eV_per_atom": -1.515, "structure_is_from": "the Materials Project"}, {"formula": "Sb2S3", "space_group": "Pnma", "share_of_atoms": 0.333, "formation_energy_eV_per_atom": -0.319, "structure_is_from": "the Materials Project"}, {"formula": "Sb", "share_of_atoms": 0.067}], "energy_above_that_mixture_meV_per_atom": 33}, "structure": {"cell": {"a": 8.717, "b": 3.618, "c": 13.454}, "sites": [["Ti", "4c", 0.1349, 0.25, 0.0412], ["Sb", "4c", 0.0299, 0.25, 0.6545], ["S", "4c", 0.0112, 0.25, 0.8835], ["S", "4c", 0.1727, 0.25, 0.4905], ["S", "4c", 0.286, 0.25, 0.2049]], "relaxed_in": "r²SCAN+rVV10", "before_relaxation": {"source": "a calculated one from the Alexandria database", "space_group": "Pnma", "cell": {"a": 8.852, "b": 3.634, "c": 13.605}, "sites": [["Ti", "4c", 0.1339, 0.25, 0.0402], ["Sb", "4c", 0.0321, 0.25, 0.6512], ["S", "4c", 0.0093, 0.25, 0.8843], ["S", "4c", 0.1746, 0.25, 0.4884], ["S", "4c", 0.284, 0.25, 0.2017]]}}, "notes_on_the_results": {"notes": ["DFT reaches this structure both by itself and after a learned potential has taken the relaxation's first steps. No distortion of lower symmetry was looked for, except any that an order of spins or orbitals brings, so the crystal may be unstable against one.", "Through its 6 S, Ti shares edges with 4 Ti and 3 Sb, and corners with 5 Sb. Through its 6 S, Sb shares edges with 3 Ti and 4 Sb, and corners with 5 Ti.", "The strongest bonds, judged by their lengths, form chains, and the shortest contact between those is Sb–S at 3.09 Å.", "The formation energy is relative to ω-Ti (lower in r²SCAN+rVV10 than its usual form), rhombohedral Sb and orthorhombic S₈.", "The magnetic order is undecided, since the lowest states are too close to rank with confidence.", "It has no gap, as the valence and conduction bands overlap, by at least 0.23 eV.", "With spin–orbit coupling it has no gap, as the valence and conduction bands, of both spins together, overlap by at least 0.23 eV. Without it there is none, as they overlap by at least 0.23 eV. The two overlaps come from different k-points, so a change in them needn't all be the coupling's."]}, "run_times": {"relaxation_and_ground_state": ["The learned potential PET-MAD, first guess at the structure, which DFT may not use (20 atoms): 13 s on 4 vCPUs (AMD EPYC).", "r²SCAN+rVV10 single point, 2 runs (20 atoms, 20 k-points, spin-polarised): 29 s each on 4 vCPUs (AMD EPYC).", "r²SCAN+rVV10 single point, 12 runs (light settings): from 11 s (20 atoms, 165 k-points) to 39 s (40 atoms, 72 k-points, spin-polarised) on 16 vCPUs (AMD EPYC), summing to 4.3 min.", "r²SCAN+rVV10 relaxation, 5 runs (spin-polarised): from 22 s (20 atoms, 32 k-points, 8 steps) to 97 s (40 atoms, 112 k-points, 5 steps) on 16 vCPUs (AMD EPYC), summing to 3.8 min.", "r²SCAN+rVV10 single point, 3 runs (20 atoms, 165 k-points, spin-polarised, light settings): 2.1 to 3.4 min each on 16 vCPUs (AMD EPYC), summing to 7.9 min.", "r²SCAN+rVV10 single point with band energies, 4 runs (20 atoms, 224 k-points, spin-polarised): from 31 s (bands at 25 k-points) to 55 s (bands at 120 k-points) on 16 vCPUs (AMD EPYC), summing to 2.7 min.", "r²SCAN+rVV10 single point with density of states (20 atoms, 64 k-points, 512-point k-mesh for the density of states, spin-polarised): 34 s on 16 vCPUs (AMD EPYC).", "r²SCAN+rVV10+SOC single point with density of states (20 atoms, 64 k-points, 512-point k-mesh for the density of states): 8.7 min on 16 vCPUs (AMD EPYC).", "r²SCAN+rVV10+SOC single point with band energies (20 atoms, 64 k-points, bands at 23 k-points): 4.2 min on 16 vCPUs (AMD EPYC).", "Together these used 8.7 vCPU-hours."]}}